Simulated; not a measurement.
{"formula": "Ba3Al3As5", "space_group": "R-3c", "property": "orbital make-up of the electronic states", "method": {"name": "r²SCAN+rVV10, with Löwdin's projections of the states", "program": "our DFT code", "known_error": "In our tests on 61 crystals, our DFT code and VASP agreed within 0.05 eV on a centre and 1 point on a share nine times in ten, but another choice of orbitals often changes a share by 10 to 60% of itself, and typically moves a centre by 0.1 eV, or by 0.3 for an early metal's d and 0.7 for a metal's p."}, "notes": ["Our DFT code projects the states on free atoms' orbitals, made orthogonal by Löwdin's method, and our own script averages over energy, so counts and shares are approximate.", "A shell's centre is the mean energy of the middle 80% of its filled states, over all its element's atoms, and its marks are the means around their 10% and 90% points. Its count includes its share of the bonds, so a formally empty shell has one too.", "Energies are from the valence-band top, and states are counted down to −17 eV. A shell may have gaps between its marks, so its centre is a mean and needn't be a level. Weight in a distant band can pull a mark far out, and the centre too.", "The shares of the highest filled and the lowest empty state are means over any states that are degenerate with them. Those within 0.3 eV can differ, since a flatter band nearby can outweigh that state.", "The rest of the states lies in shells that aren't named, such as most elements' outer s, or in no orbital, as between the atoms. Most metals' empty p shells aren't projected on, so their neighbours' counts and shares take in part of that weight.", "The empty d shell of Ba is projected on for the shares, and not for the counts.", "The d shell of Ba is wide enough to take in part of the neighbours' states, so its weight in the filled states can be too high.", "These states are calculated without spin–orbit coupling, which would split Ba 5p.", "The remaining notes are on the crystal's structure and ground state.", "The gap in r²SCAN+rVV10 is typically 20 to 30% too narrow, by our tests."], "structure": {"cell": {"a": 14.969, "c": 29.713}, "sites": [["Ba", "6a", 0, 0, 0.25], ["Ba", "12c", 0, 0, 0.1017], ["Ba", "36f", 0.0243, 0.472, 0.3272], ["Al", "18e", 0.271, 0, 0.25], ["Al", "36f", 0.0315, 0.4767, 0.0489], ["As", "18e", 0.6306, 0, 0.25], ["As", "36f", 0.0393, 0.2237, 0.9313], ["As", "36f", 0.0633, 0.1988, 0.3117]], "relaxed_in": "r²SCAN+rVV10", "starting_structure": "a measured one from the Crystallography Open Database"}, "values": {"filled_shells": {"Ba 5p": {"electrons_per_atom": 6.0, "centre_eV": -13.39, "lower_mark_eV": -14.0, "upper_mark_eV": -12.5}, "Al 3p": {"electrons_per_atom": 1.9, "centre_eV": null, "lower_mark_eV": null, "upper_mark_eV": -1.6}, "As 4s": {"electrons_per_atom": 1.6, "centre_eV": -10.09, "lower_mark_eV": -11.8, "upper_mark_eV": -5.6}, "As 4p": {"electrons_per_atom": 4.3, "centre_eV": -2.05, "lower_mark_eV": -4.8, "upper_mark_eV": -0.6}}, "shares_within_0.3_eV_of_the_valence_band_top_percent": {"As 4p": 82, "Ba 5d": 12, "Al 3p": 2, "As 4s": 1, "the rest": 3}, "shares_within_0.3_eV_of_the_conduction_band_bottom_percent": {"Ba 5d": 55, "Al 3p": 15, "As 4p": 9, "As 4s": 5, "the rest": 15}, "shares_of_the_highest_filled_state_percent": {"As 4p": 85, "Ba 5d": 10, "Al 3p": 2, "the rest": 3}, "shares_of_the_lowest_empty_state_percent": {"Ba 5d": 51, "Al 3p": 24, "As 4p": 8, "As 4s": 6, "the rest": 11}}, "ground_state": {"method": "r²SCAN+rVV10", "program": "our DFT code", "energy_above_hull_meV_per_atom": 0, "magnetic_order": "none"}, "notes_on_the_results": {"notes": ["Part of Al 3p lies far down, among the s bands, which pull its lower mark down to −11.2 eV, and can pull its centre too, which comes out at −5.07 eV, so neither is given as a value.", "The highest energy at which Ba 5p holds most of the states is −13.07 eV, and the next band begins 1.10 eV above that."]}, "run_times": {"this_property": ["Our DFT code, r²SCAN+rVV10 single point with density of states, 2 runs (66 atoms, 3×3×3 k-mesh, 5×5×5 k-mesh for the density of states): 6.1 to 7.1 min each on 16 vCPUs (AMD EPYC).", "Of these, the runs added for the analysis of the shells (methods run: r²SCAN+rVV10) used 1.9 vCPU-hours.", "Of these, the runs added for the analysis of the band edges (methods run: r²SCAN+rVV10) used 98 vCPU-minutes.", "A calculation may also rest on runs that weren't added for it."]}}